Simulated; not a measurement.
{"formula": "V4S9Br4", "space_group": "P4/nmm", "property": "Raman spectrum", "method": {"name": "harmonic modes at Γ, from force constants by displacements in r²SCAN+rVV10", "program": "The DFT code, with our own scripts for the modes and their symmetries", "known_error": "In our tests on 11 magnets with a gap, ten of them with a U, half of 62 measured Raman lines were met within 1.2%, and nine in ten within 3.8%."}, "notes": ["Only a few kinds of bond are examined in naming a mode's motion, so it may also stretch others.", "At third order the DFT code takes a magnet only in a GGA without a U, whose gap is usually far too narrow, and the response may then be several times too large.", "The magnetic order has less symmetry than the atoms, and the modes are averaged over its domains, so any splitting that it causes is left out.", "Scattering by magnons is left out.", "The remaining notes are on the crystal's structure and ground state.", "Without a U, the gap in r²SCAN+rVV10 of a compound with moments on an open d shell can be several times too narrow.", "r²SCAN+rVV10 can choose the wrong magnetic order, or give one to a crystal that really has none."], "caution": "Some of these results are doubtful; see the notes after them.", "structure": {"origin_choice": 2, "cell": {"a": 10.92, "c": 7.021}, "sites": [["V", "8j", 0.1111, 0.1111, 0.1252], ["S", "2c", 0.25, 0.25, 0.9777], ["S", "8i", 0.25, 0.0354, 0.3588], ["S", "8i", 0.25, 0.5578, 0.1094], ["Br", "8j", 0.0519, 0.0519, 0.7768]], "relaxed_in": "r²SCAN+rVV10", "starting_structure": "a calculated one from the Materials Project"}, "values": {"lines_allowed_by_symmetry": 34, "strongest_line_cm-1": null, "strongest_line_percent_of_area": null, "strongest_line_efficiency_1e-9_per_cm_per_sr": null, "total_efficiency_1e-9_per_cm_per_sr": null, "lines": [{"frequency_cm-1": 52, "symmetry": "B1g", "kinetic_energy_and_motion": "S 71%, Br 28%"}, {"frequency_cm-1": 61, "symmetry": "A1g", "kinetic_energy_and_motion": "S 39%, Br 33%, V 28%"}, {"frequency_cm-1": 74, "symmetry": "Eg", "kinetic_energy_and_motion": "Br 61%, S 35%"}, {"frequency_cm-1": 89, "symmetry": "B1g", "kinetic_energy_and_motion": "Br 53%, S 37%"}, {"frequency_cm-1": 92, "symmetry": "Eg", "kinetic_energy_and_motion": "S 54%, V 31%"}, {"frequency_cm-1": 107, "symmetry": "Eg", "kinetic_energy_and_motion": "Br 58%, S 32%"}, {"frequency_cm-1": 130, "symmetry": "B2g", "kinetic_energy_and_motion": "Br 95%"}, {"frequency_cm-1": 135, "symmetry": "A1g", "kinetic_energy_and_motion": "S 49%, Br 47%"}, {"frequency_cm-1": 141, "symmetry": "Eg", "kinetic_energy_and_motion": "Br 57%, S 38%"}, {"frequency_cm-1": 144, "symmetry": "B2g", "kinetic_energy_and_motion": "Br 90%"}, {"frequency_cm-1": 148, "symmetry": "B1g", "kinetic_energy_and_motion": "S 65%, Br 19%, V 17%"}, {"frequency_cm-1": 150, "symmetry": "Eg", "kinetic_energy_and_motion": "Br 82%"}, {"frequency_cm-1": 152, "symmetry": "A1g", "kinetic_energy_and_motion": "S 50%, Br 47%"}, {"frequency_cm-1": 166, "symmetry": "A1g", "kinetic_energy_and_motion": "Br 62%, S 22%, V 16%"}, {"frequency_cm-1": 174, "symmetry": "Eg", "kinetic_energy_and_motion": "S 53%, V 29%, Br 19%"}, {"frequency_cm-1": 184, "symmetry": "B2g", "kinetic_energy_and_motion": "S 65%, V 28%"}, {"frequency_cm-1": 207, "symmetry": "Eg", "kinetic_energy_and_motion": "S 55%, V 43%"}, {"frequency_cm-1": 217, "symmetry": "A1g", "kinetic_energy_and_motion": "S 47%, V 44%"}, {"frequency_cm-1": 217, "symmetry": "B2g", "kinetic_energy_and_motion": "V 71%, S 28%"}, {"frequency_cm-1": 242, "symmetry": "Eg", "kinetic_energy_and_motion": "S 88%; turns S₂ groups"}, {"frequency_cm-1": 252, "symmetry": "B2g", "kinetic_energy_and_motion": "S 69%, V 25%"}, {"frequency_cm-1": 263, "symmetry": "B1g", "kinetic_energy_and_motion": "S 100%; turns S₂ groups"}, {"frequency_cm-1": 270, "symmetry": "Eg", "kinetic_energy_and_motion": "S 84%, V 15%; shifts S₂ groups"}, {"frequency_cm-1": 273, "symmetry": "A1g", "kinetic_energy_and_motion": "S 99%"}, {"frequency_cm-1": 325, "symmetry": "B2g", "kinetic_energy_and_motion": "V 66%, S 33%; stretches V–S"}, {"frequency_cm-1": 336, "symmetry": "A1g", "kinetic_energy_and_motion": "V 56%, S 44%; stretches V–S"}, {"frequency_cm-1": 341, "symmetry": "Eg", "kinetic_energy_and_motion": "S 54%, V 46%; stretches V–S"}, {"frequency_cm-1": 359, "symmetry": "Eg", "kinetic_energy_and_motion": "S 64%, V 36%; stretches V–S"}, {"frequency_cm-1": 374, "symmetry": "A1g", "kinetic_energy_and_motion": "S 50%, V 49%; stretches V–S"}, {"frequency_cm-1": 385, "symmetry": "Eg", "kinetic_energy_and_motion": "V 66%, S 34%; stretches V–S"}, {"frequency_cm-1": 389, "symmetry": "B1g", "kinetic_energy_and_motion": "V 68%, S 32%; stretches V–S"}, {"frequency_cm-1": 576, "symmetry": "B1g", "kinetic_energy_and_motion": "S 96%; stretches S–S"}, {"frequency_cm-1": 577, "symmetry": "Eg", "kinetic_energy_and_motion": "S 98%; stretches S–S"}, {"frequency_cm-1": 580, "symmetry": "A1g", "kinetic_energy_and_motion": "S 100%; stretches S–S"}], "optical_modes_by_where_symmetry_allows_them": {"Raman": "9A1g + 6B1g + 6B2g + 13Eg", "infrared": "8A2u + 12Eu", "neither Raman nor infrared": "4A1u + 4A2g + 6B1u + 6B2u"}}, "ground_state": {"method": "r²SCAN+rVV10", "program": "dft", "energy_above_hull_meV_per_atom": 0, "magnetic_order": "antiferromagnetic"}, "notes_on_the_results": {"notes": ["Those differ slightly, which adds to the error of any difference between the runs, and can by itself fail a check.", "The run for the Raman lines' strengths gave no result.", "A separate calculation of its harmonic spectrum, by frozen waves, found no imaginary mode at its own wavevectors.", "The remaining notes are on the crystal's structure and ground state.", "In its magnetic order, a distortion shifts atoms by up to 0.03 Å, which is averaged out in the structure that is given."]}, "run_times": {"this_property": ["r²SCAN+rVV10 finite-difference Γ-point phonons with their ground state (34 atoms, 24 k-points, spin-polarised): 31 min on 16 vCPUs (Intel Xeon).", "r²SCAN+rVV10 finite-difference Γ-point phonons with their ground state (34 atoms, 120 k-points, spin-polarised): 8.5 h on 16 vCPUs (Intel Xeon).", "PBEsol single point (34 atoms, 16 k-points, spin-polarised): 31 s on 16 vCPUs (Intel Xeon).", "PBEsol DFPT Raman tensors and χ⁽²⁾ with their ground state, stopped by an error (34 atoms, 36 k-points, spin-polarised): 50 min on 16 vCPUs (Intel Xeon).", "Together these used 157 vCPU-hours."]}}